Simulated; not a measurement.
{"formula": "CuNiSbS3", "space_group": "P2_12_12_1", "property": "point defect", "of": {"defect": "Fe on Ni's site"}, "method": {"name": "HSE06 supercell at one k-point, with the atoms held where r²SCAN left them after a search in PBEsol, and corrected for its size", "program": "VASP 6.6.1, with our DFT code for the band gap and the permittivities, and pydefect 0.10.1 for the correction", "known_error": "Twelve levels of V to Ni in five semiconductors, none an oxide or halide, lay 0.2 eV too near the valence band on average and up to 0.75."}, "notes": ["Charges from +2 to −2 were calculated, in a supercell of 96 atoms whose images lie 12.3 Å apart. There, at one mean-value k-point, away from Γ, VASP relaxed 26 defect structures with PBEsol, and then, with r²SCAN, the best at each charge that the defect held. A relaxation stops, often at its first step in the second functional, once it is predicted to gain under 4 meV more in the first or 8 meV in the second, and that gain is counted. One that runs out of steps may have up to 50 meV left. The size correction (after Kumagai and Oba) uses a static permittivity of 22 to 29 by axis, from our DFT code's perturbation theory with r²SCAN. That functional gives this crystal a direct gap of only 0.50 eV, so the permittivity is a rough one, from a coarse k-mesh that avoids the points of high symmetry.", "Where Fe has a partly filled d or f shell, its levels are less sure, since its structures and spins come from semilocal functionals, and a hybrid too can misplace such a shell.", "An electron that might trap itself beside it wasn't sought. Only the nearest neighbours are listed, so longer bonds may be left out.", "The remaining notes are on the crystal's structure and ground state.", "r²SCAN puts Cu's and Ag's filled d levels too high, so such a compound's gap is typically 0.6 to 1.1 eV too narrow, and can close."], "caution": "Some of these results are doubtful; see the notes after them.", "structure": {"cell": {"a": 4.907, "b": 7.44, "c": 12.326}, "sites": [["Cu", "4a", 0.0201, 0.1209, 0.4366], ["Ni", "4a", 0.0081, 0.6291, 0.7488], ["Sb", "4a", 0.0458, 0.1275, 0.1331], ["S", "4a", 0.2146, 0.1253, 0.9094], ["S", "4a", 0.223, 0.6296, 0.9075], ["S", "4a", 0.2191, 0.3768, 0.7045]], "relaxed_in": "r²SCAN", "starting_structure": "a calculated one from the Materials Project"}, "values": {"host_band_gap_eV": 1.42, "stable_charges": [1, 0, -1], "transition_levels": [{"charges": "+1/0", "above_valence_band_eV": 0.48, "below_conduction_band_eV": 0.94}, {"charges": "0/-1", "above_valence_band_eV": 1.2, "below_conduction_band_eV": 0.23}]}, "ground_state": {"method": "r²SCAN", "program": "our DFT code", "energy_above_hull_meV_per_atom": 0, "magnetic_order": "none"}, "notes_on_the_results": {"notes": ["VASP then ran HSE06 on five of the defect's structures and on the perfect cell, with the atoms held. Those are the states that were stable in r²SCAN or might become so, with any other spin that lay lowest in PBEsol but that neither of the two could hold, and the hybrid hasn't tested any other charge. The valence-band top is the perfect cell's highest level, moved by r²SCAN's step from its k-point to the true top, and the gap of 1.4 eV is HSE06's by our DFT code. These values leave out spin–orbit coupling, which narrows the ground state's gap by 0.02 eV.", "As the Fermi level rises through the gap, the defect's charge goes from +1 to 0, then −1. (+1/0) lies 0.48 eV above the valence-band top and 0.94 eV below the conduction-band bottom. (0/−1) lies 1.20 eV above the valence-band top and 0.23 eV below the conduction-band bottom.", "Counting from the valence-band top, the study from r²SCAN's energies, in the same gap, has (+1/0) at 0.65 eV.", "At a charge of 0, with two unpaired electrons and 91% of the atoms' spin on one Fe, it has 4 S at 2.27 Å, where Ni had 4 S at 2.23 Å. At a charge of −1, with one unpaired electron and 65% of the atoms' spin on one Fe, it has 4 S at 2.24 to 2.28 Å, where Ni had 4 S at 2.23 Å. At a charge of +1, with three unpaired electrons and 88% of the atoms' spin on one Fe, it has 4 S at 2.27 to 2.30 Å, where Ni had 4 S at 2.23 Å.", "At a charge of −2, HSE06 leaves a force of 0.8 eV/Å, net of any in the perfect cell, on an atom of a localised state that misses being stable by 0.13 eV, so that state might gain up to some tenths of an eV by relaxing."]}, "run_times": {"this_property": ["Our DFT code, r²SCAN single point (24 atoms, 24 k-points): 29 s on 4 vCPUs (AMD EPYC).", "Our DFT code, HSE06 single point with band energies (24 atoms, 54 k-points, bands at 5 k-points): 7.3 min on 32 vCPUs (AMD EPYC).", "Our DFT code, r²SCAN single point with band energies (24 atoms, 48 k-points, bands at 4 k-points): 46 s on 4 vCPUs (AMD EPYC).", "Our DFT code, r²SCAN DFPT permittivity and Born charges with their ground state (24 atoms, 30 k-points): 20 min on 16 vCPUs (AMD EPYC).", "Our DFT code, r²SCAN DFPT Γ-point phonons with their ground state (24 atoms, 30 k-points): 3.2 h on 16 vCPUs (AMD EPYC).", "pydefect, finite-size charge corrections, 29 runs: 2 to 4 s each on 4 vCPUs, summing to 83 s.", "Its runs, timed or not, include those on the perfect crystal, and the semilocal search for the defect's structures."]}}